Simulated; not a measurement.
{"property": "migration barrier of a dopant or an impurity", "host": "GaP", "host_structure": "zinc-blende", "guest": "Sb", "defect": "interstitial Sb", "charge": -1, "unpaired_electrons": 0, "choice_of_charge": "A rough first look in r²SCAN tried the charges +3, +1, 0 and −1. This one was taken as the lowest of those over part of the gap. It needn't be the stable one at a given Fermi level.", "definition": "The highest point of the lowest path that was found on which the guest can travel without end in at least one direction, counted from the defect's lowest form (a form is a relaxed local minimum), at a fixed charge and spin. As for diffusion in equilibrium, the path needn't pass through that form, though a guest that starts there has to get out of it first. The guest may take a host atom's site while that atom stays beside it (within 3.3 Å for the lowest form, unless the path has a lower one, and about 4.7 Å on the way, or 0.3 Å more in the larger cell). It leaves out the energy to form the defect, and any trapping at others.", "method": "Plane-wave PAW DFT in our DFT code, on the host's r²SCAN lattice, with the supercell fixed and all atoms free. Forms were relaxed from many starts and joined by climbing-image elastic bands, in r²SCAN at 420 eV, in 64 sites with 2×2×2 k-points. The search then went on from its low forms and hops in 216 sites with one mean-value k-point. In all it took 135 relaxations and 113 bands in r²SCAN. r²SCAN's barrier is from single points on the deciding structures, at 520 eV with 2×2×2 k-points. HSE06's adds to each of those the change from r²SCAN to HSE06 in the 64-site cell, where both relaxed the forms and the bands. HSE06 had no search of its own. The barrier has no spin polarisation. Single points at 420 eV, with the searches' k-points, then tested the lowest form and the highest saddle against r²SCAN's triplet and, if that lay under 2.5 eV above, against a start with opposite spins. Warnings about magnetism can come from those. A charged cell has a uniform background, and no correction, which would nearly cancel in a barrier. There is no zero-point, thermal, spin–orbit or added dispersion term.", "known_errors": "Against measured barriers of interstitials, r²SCAN missed 13 in covalent semiconductors, mostly silicon, by 0.11 eV on average (at worst 0.75 too low); 5 of H, Li and He in TiO₂, SnO₂ and In₂O₃ by 0.42 eV on average (at worst 1.15 too low); and 10 loosely measured ones, most in nitrides, by 0.43 eV on average (at worst 1.15 too low). HSE06 did about as well. None was of a halogen or in HfO₂, ZrO₂ or Al₂O₃, and a measured barrier can include trapping or be along a harder direction. The search can miss a lower form or path. A second one, with other random starts and twice the effort, moved 3 of 97 barriers by over 0.1 eV. VASP, on the same structures, came within 0.02 eV of 18 r²SCAN barriers of closed-shell defects in hosts with a gap, on average, and 0.11 at worst.", "migration_barrier_eV": {"r2SCAN": 1.81, "HSE06": 1.88}, "r2SCAN_barrier_is_for_travel": "in all three dimensions", "directions": {"about": "These are r²SCAN's as relaxed, and those by extent count from form A. Directions and planes are in the conventional cell, and stand for their equivalents, which together may span more dimensions than one path does. All but the lowest had a lighter search, and so are upper bounds.", "r2SCAN_barriers_by_extent_of_travel_eV": {"in all three dimensions": 1.86}, "if_it_never_rests_on_a_host_site": {"r2SCAN_barrier_eV": 0.7, "from_a_form_whose_r2SCAN_energy_is_eV": 1.15, "which_is": "Sb between the sites, with a displaced P atom 2.4 Å from it. Nearest to the guest are 1 P at 2.43 Å, 2 Ga at 2.48 to 2.52 Å and 1 Ga at 2.82 Å."}}, "path": {"about": "Structures and energies here are r²SCAN's as relaxed, before the final single points, and energies count from form A. A letter stands for all of a form's copies by symmetry, and a hop may be taken either way. Up to five of the lowest forms are listed, with those on the path. Other atoms than those named may lie well off their sites.", "forms": {"A": {"r2SCAN_energy_eV": 0.0, "is": "Sb on a site of P, with a displaced P atom 3.2 Å from it. Nearest to the guest are 4 Ga at 2.57 to 2.60 Å and 1 P at 3.20 Å."}, "B": {"r2SCAN_energy_eV": 0.14, "is": "Sb on a site of P, with a displaced P atom 4.0 Å from it. Nearest to the guest are 4 Ga at 2.56 to 2.57 Å."}, "C": {"r2SCAN_energy_eV": 1.15, "is": "Sb between the sites, with a displaced P atom 2.4 Å from it. Nearest to the guest are 1 P at 2.43 Å, 2 Ga at 2.48 to 2.52 Å and 1 Ga at 2.82 Å."}, "D": {"r2SCAN_energy_eV": 1.2, "is": "Sb between the sites, with a displaced P atom 2.5 Å from it. Nearest to the guest are 3 Ga at 2.45 to 2.65 Å, 1 P at 2.51 Å and 1 P at 2.89 Å."}, "E": {"r2SCAN_energy_eV": 1.46, "is": "Sb 0.5 Å from a site of P, with a displaced P atom 3.2 Å from it. Nearest to the guest are 4 Ga at 2.50 to 2.56 Å."}, "F": {"r2SCAN_energy_eV": 1.53, "is": "Sb between the sites, with a displaced Ga atom 2.5 Å from it. Nearest to the guest are 2 P at 2.46 to 2.50 Å, 1 Ga at 2.48 Å and 1 Ga at 3.00 Å."}}, "hops": [{"hop": 1, "between": ["C", "A"], "largest_moves": "P by 1.9 Å, Sb by 1.3 Å and P by 1.1 Å", "r2SCAN_energies_along_it_eV": [1.15, 1.22, 1.38, 1.83, 1.05, 0.37, 0.1, 0.0]}, {"hop": 2, "between": ["C", "C"], "largest_moves": "Sb by 1.9 Å, P by 1.4 Å and P by 1.4 Å", "r2SCAN_energies_along_it_eV": [1.17, 1.25, 1.56, 1.86, 1.63, 1.27, 1.15], "is_the_highest": true}, {"hop": 3, "between": ["A", "A"], "largest_moves": "P by 1.8 Å, P by 1.0 Å and P by 1.0 Å", "r2SCAN_energies_along_it_eV": [0.0, 0.11, 0.43, 0.95, 0.45, 0.12, 0.0]}, {"hop": 4, "between": ["B", "A"], "largest_moves": "P by 1.3 Å", "r2SCAN_energies_along_it_eV": [0.14, 0.21, 0.31, 0.14, 0.0]}, {"hop": 5, "between": ["B", "B"], "largest_moves": "P by 1.9 Å, P by 1.0 Å and P by 1.0 Å", "r2SCAN_energies_along_it_eV": [0.14, 0.3, 0.61, 1.2, 0.61, 0.29, 0.14]}], "a_sequence_of_hops_that_repeats": [1, 2, 1, 3, 4, 5, 4], "at_the_highest_saddle": "Nearest to the guest are 1 Ga at 2.41 Å and 2 P at 2.61 to 2.64 Å."}, "r2SCAN_as_relaxed_by_sites_in_the_supercell_eV": {"64": 1.87, "216": 1.86, "64, for the larger cell's form and saddle": 1.87}, "structures": {"about": "The cells are the host's r²SCAN ones. The atoms are those within 4.5 Å of the guest, in Å from it, as r²SCAN relaxed them. The saddle needn't lie beside the lowest form.", "space_group": "F-43m (216)", "conventional_cell_ang": [[5.451, 0.0, 0.0], [0.0, 5.451, 0.0], [0.0, 0.0, 5.451]], "supercell_ang": [[0.0, -16.353, 0.0], [-16.353, 0.0, 0.0], [0.0, 0.0, -16.353]], "lowest_form": ["Sb 0.00 0.00 0.00", "Ga -1.38 -1.55 1.52", "Ga 1.56 1.37 1.52", "Ga 1.54 -1.54 -1.38", "Ga -1.27 1.31 -1.85", "P -2.18 2.12 0.99", "P -2.17 3.13 -0.85", "P 2.88 2.64 0.05", "P -2.64 -2.88 0.05", "P -2.68 -0.22 -2.85", "P 0.28 2.65 -2.93", "P 0.13 -2.88 -2.71", "P 2.89 -0.13 -2.73", "P -2.68 -0.21 2.95", "P 0.11 -2.86 2.79", "P 2.87 -0.12 2.79", "P 0.27 2.65 3.00", "P 2.87 -2.87 0.03", "Ga 1.44 3.94 -1.31", "Ga -3.96 -1.48 -1.31"], "highest_saddle": ["Sb 0.00 0.00 0.00", "Ga 0.01 -0.01 -2.41", "P -1.85 1.85 0.06", "P 1.87 -1.87 0.06", "Ga 2.78 -0.01 1.15", "Ga 0.01 -2.78 1.15", "Ga -0.03 2.82 1.17", "Ga -2.82 0.03 1.17", "P 1.38 1.40 2.50", "P -1.40 -1.38 2.50", "Ga -0.01 0.01 3.82", "P 1.47 1.47 -3.30", "P -1.47 -1.47 -3.30", "Ga -2.68 -2.67 -1.64", "Ga 2.67 2.68 -1.64", "P 4.07 1.34 -0.29", "P -1.34 -4.07 -0.29", "P -4.08 -1.33 -0.29", "P 1.33 4.08 -0.29", "Ga 2.83 -2.84 -1.74", "Ga -2.84 2.84 -1.72"]}, "warnings_in_any_run_including_those_set_aside": {"cutoff_below_recommended": "The cutoff of 420 eV is below the recommended 500 eV.", "barrier_in_doubt": "The path is highest at an end point, so it has no barrier, to the accuracy of force_tolerance.", "neb_end_point": "The last end point has a residual force of 0.0779 eV/Å, so the barrier from this end point is underestimated.", "lost_moment": "An atom or the cell lost its initial magnetic moment."}, "run_times": ["a first look at one charge, with several r²SCAN relaxations side by side, in our DFT code (65 atoms): 554 s on 16 vCPUs (AMD EPYC).", "a stretch of the search, which is many r²SCAN relaxations and elastic bands, in our DFT code, 8 runs (65 to 217 atoms): 4,030 to 6,837 s each on 16 vCPUs (AMD EPYC).", "r²SCAN single point, in our DFT code, 2 runs (65 atoms): 47 to 48 s each on 16 vCPUs (AMD EPYC).", "r²SCAN single point, at the higher cutoff and on the finer mesh, in our DFT code, 4 runs (217 atoms): 279 to 352 s each on 16 vCPUs (AMD EPYC).", "relaxations in r²SCAN and then in HSE06, in our DFT code, 2 runs (65 atoms): 170 to 211 s each on 16 vCPUs (AMD EPYC).", "elastic bands in r²SCAN and then in HSE06, with their ends' relaxations, in our DFT code, 2 runs (65 atoms): 960 to 1,349 s each on 16 vCPUs (AMD EPYC).", "HSE06 single point, in our DFT code (65 atoms): 143 s on 16 vCPUs (AMD EPYC).", "r²SCAN single points that test a closed shell against spin-polarised states, in our DFT code (217 atoms): 634 s on 16 vCPUs (AMD EPYC).", "r²SCAN and HSE06 single points that test a closed shell against spin-polarised states, in our DFT code, 2 runs (65 atoms): 799 to 887 s each on 16 vCPUs (AMD EPYC)."]}